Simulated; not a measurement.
{"material": "amorphous AlNdO₃ on GaN", "family": "amorphous insulators on GaN and silicon carbide", "design": {"channel": "GaN", "host": "Al", "guest": "Nd", "share": 0.5, "nitrogen": 0}, "what": "one cell of amorphous AlNdO₃", "formula": "Al21Nd21O63", "method": "Quenched from the melt with the learned potential PET-MAD, which also gave the vibrations, and relaxed with its cell in r²SCAN (our DFT code). The gap with vibrations is from one snapshot, so its difference from the gap at rest is noisy. A gap is at Γ. It passes over one filled level for every 20 anions, and up to as many empty ones that are spread over fewer than ten atoms. The optical permittivity is from r²SCAN in VASP.", "check_against_measurements": {"summary": "Barriers for holes were compared with 18 photoemission values from three groups, mostly of simple oxides on GaN. A change of insulator within one group's values was 0.63 eV off, against 1.03 eV for predicting no change, but among the metal oxides alone it was hardly better than predicting no change. Barriers for electrons failed the same check (1.6 eV off, no better than no change), and oxynitrides, the interface's own dipole and the other properties are unchecked.", "properties": {"barrier for holes": {"bar": "missed, with an error in a change of 0.63 eV, where 0.5 was allowed and predicting no change gives 1.03", "least_change_taken_as_resolved": "0.65 eV"}}, "failed": {"barrier for electrons": "an error in a change of 1.63 eV, against a bar of 0.50 and 1.60 for predicting no change"}}, "known_limit": "Against 12 measured cases on GaN and SiC, ten of this method's conduction edges were within about 0.8 eV, as often high as low. MgO's was about 3 eV too low, and that of an oxide of Al and Ti 1.5 eV too high. So a change in the barrier for electrons between insulators was no better than predicting none. Where our DFT code holds a lanthanide's 4f shell in the core, it uses pslibrary's PAW files with an added f projector. That projector was set by agreement with VASP, so a repeat in VASP isn't wholly independent.", "caveats": ["The learned potential treated Nd as La. DFT has Nd with its 4f shell in the core, so the edges leave out any 4f levels.", "By our own rule, a cell is partly crystallised if its cations' strongest Bragg peak is over half a perfect crystal's. Glassy ones have 0.15 to 0.4 of it, and some lie between.", "The hybrid's gaps of these glasses can miss those of real films by about 2 eV either way. Silica's is 9.9 eV against a measured 8.9 (Afanas'ev and Stesmans, 2000), and MgO's barriers on GaN are 2.3 eV for holes and 0.1 for electrons, against a measured 1.2 and 2.8 (Supardan and colleagues, 2019)."], "quench_ps": 14.1, "partly_crystallised": false, "density_g_cm3": 5.05, "optical_permittivity_zz": 3.379, "gap_ev": {"r2scan": 4.03, "hse06": 5.032, "dielectric_dependent_pbe0": 6.181, "dielectric_dependent_pbe0_with_vibrations": 6.035}, "cations": {"Al": {"anions_around": 4.143, "median_bond_angstrom": 1.772}, "Nd": {"anions_around": 6.619, "median_bond_angstrom": 2.423}}, "largest_force_left_ev_angstrom": 0.039, "structure_from_learned_potential": {"lattice_angstrom": [[11.627, 0.0, 0.0], [0.0, 11.627, 0.0], [0.0, 0.0, 11.627]], "sites_fractional": [["O", 0.0814, 0.2954, 0.7319], ["Al", 0.0637, 0.4808, 0.1626], ["Nd", 0.3024, 0.9305, 0.5023], ["Nd", 0.2113, 0.6066, 0.4116], ["Al", 0.9585, 0.7653, 0.5577], ["Al", 0.8591, 0.1726, 0.5461], ["O", 0.8521, 0.7964, 0.4526], ["O", 0.9373, 0.4501, 0.2457], ["O", 0.6884, 0.9515, 0.3637], ["O", 0.1776, 0.0197, 0.6411], ["O", 0.3396, 0.1326, 0.3787], ["O", 0.6533, 0.0517, 0.8361], ["Nd", 0.1586, 0.8582, 0.7774], ["Nd", 0.6809, 0.7327, 0.0248], ["O", 0.8557, 0.4591, 0.7407], ["Nd", 0.6815, 0.3042, 0.3882], ["Al", 0.9679, 0.2087, 0.7939], ["Nd", 0.2702, 0.1579, 0.7549], ["Al", 0.0809, 0.9597, 0.2767], ["Al", 0.6068, 0.1806, 0.896], ["O", 0.8816, 0.2797, 0.8983], ["O", 0.0401, 0.1758, 0.5296], ["O", 0.5542, 0.5152, 0.3452], ["O", 0.0264, 0.6613, 0.4686], ["O", 0.3736, 0.5472, 0.5214], ["Al", 0.5975, 0.5301, 0.1974], ["Nd", 0.1688, 0.428, 0.8899], ["O", 0.7047, 0.1621, 0.5168], ["O", 0.153, 0.3605, 0.1949], ["Nd", 0.4335, 0.9201, 0.9654], ["O", 0.9952, 0.8915, 0.6343], ["O", 0.1215, 0.6241, 0.8498], ["Nd", 0.6952, 0.7127, 0.6528], ["O", 0.2057, 0.9243, 0.1979], ["O", 0.866, 0.156, 0.6959], ["Nd", 0.5927, 0.0653, 0.6384], ["O", 0.5436, 0.5839, 0.0715], ["Al", 0.3322, 0.8513, 0.2379], ["Nd", 0.5228, 0.4715, 0.9047], ["O", 0.1068, 0.6168, 0.2142], ["O", 0.0682, 0.8487, 0.9795], ["O", 0.7399, 0.56, 0.4924], ["O", 0.408, 0.1226, 0.6127], ["Nd", 0.9183, 0.6163, 0.8704], ["Al", 0.2961, 0.4095, 0.1678], ["O", 0.0242, 0.0824, 0.854], ["O", 0.5539, 0.1668, 0.2555], ["O", 0.0864, 0.4093, 0.4862], ["O", 0.3745, 0.7966, 0.1059], ["Al", 0.3621, 0.2003, 0.0169], ["Nd", 0.2163, 0.6975, 0.0347], ["O", 0.3738, 0.0862, 0.1155], ["O", 0.337, 0.4624, 0.3006], ["O", 0.6139, 0.9048, 0.0728], ["Nd", 0.0118, 0.26, 0.3281], ["Al", 0.7791, 0.3749, 0.8351], ["O", 0.3016, 0.7709, 0.3589], ["Al", 0.0448, 0.0163, 0.5467], ["Nd", 0.9161, 0.679, 0.2842], ["O", 0.0088, 0.4748, 0.0211], ["O", 0.0473, 0.0961, 0.2175], ["O", 0.4159, 0.3171, 0.105], ["Al", 0.5576, 0.8835, 0.401], ["O", 0.3296, 0.7708, 0.8705], ["O", 0.3494, 0.462, 0.8115], ["O", 0.4999, 0.9238, 0.5331], ["O", 0.1081, 0.9541, 0.423], ["O", 0.7347, 0.9137, 0.6208], ["O", 0.6441, 0.307, 0.82], ["O", 0.7084, 0.6281, 0.2434], ["Al", 0.4225, 0.0874, 0.2628], ["Nd", 0.9171, 0.4924, 0.557], ["Al", 0.7899, 0.9306, 0.4764], ["Nd", 0.3637, 0.634, 0.7063], ["O", 0.878, 0.7133, 0.0696], ["O", 0.478, 0.3206, 0.4596], ["O", 0.9728, 0.8662, 0.219], ["O", 0.8977, 0.677, 0.6652], ["O", 0.5924, 0.7433, 0.4397], ["O", 0.8138, 0.2198, 0.2406], ["O", 0.2271, 0.233, 0.9628], ["O", 0.2628, 0.2808, 0.579], ["O", 0.6458, 0.1999, 0.0411], ["Al", 0.6545, 0.6223, 0.3889], ["Al", 0.558, 0.2665, 0.1438], ["Al", 0.4317, 0.4578, 0.4177], ["Nd", 0.7338, 0.037, 0.1726], ["O", 0.7708, 0.7722, 0.8451], ["O", 0.8587, 0.9631, 0.0256], ["O", 0.8955, 0.0375, 0.4803], ["O", 0.2479, 0.7716, 0.6188], ["O", 0.2706, 0.503, 0.0521], ["O", 0.4536, 0.1767, 0.8988], ["Al", 0.9462, 0.8487, 0.0689], ["Al", 0.1172, 0.297, 0.5798], ["O", 0.5577, 0.6207, 0.7784], ["O", 0.7492, 0.4797, 0.946], ["Al", 0.3724, 0.2186, 0.4989], ["Nd", 0.1229, 0.0592, 0.0293], ["Nd", 0.8397, 0.9668, 0.812], ["Nd", 0.8349, 0.358, 0.0894], ["O", 0.6399, 0.387, 0.1791], ["O", 0.2663, 0.0019, 0.8876], ["O", 0.4499, 0.9378, 0.2973], ["O", 0.8632, 0.3092, 0.4744]]}, "structure_after_r2scan": {"lattice_angstrom": [[11.698, -0.209, -0.007], [-0.209, 11.471, 0.015], [-0.007, 0.015, 11.283]], "sites_fractional": [["O", 0.0935, 0.2831, 0.741], ["Al", 0.0741, 0.4784, 0.157], ["Nd", 0.2988, 0.9325, 0.5064], ["Nd", 0.2066, 0.6048, 0.418], ["Al", 0.9573, 0.7647, 0.558], ["Al", 0.8551, 0.1712, 0.5454], ["O", 0.8462, 0.7891, 0.4538], ["O", 0.9419, 0.4516, 0.2444], ["O", 0.6857, 0.9492, 0.3593], ["O", 0.177, 0.025, 0.6447], ["O", 0.3441, 0.1315, 0.383], ["O", 0.6458, 0.0477, 0.8372], ["Nd", 0.158, 0.8636, 0.7798], ["Nd", 0.6908, 0.7471, 0.0276], ["O", 0.888, 0.4401, 0.7403], ["Nd", 0.6854, 0.317, 0.3917], ["Al", 0.972, 0.2016, 0.8027], ["Nd", 0.2775, 0.165, 0.7571], ["Al", 0.0807, 0.9546, 0.2777], ["Al", 0.6062, 0.1824, 0.8918], ["O", 0.8801, 0.2676, 0.9075], ["O", 0.0452, 0.1791, 0.5228], ["O", 0.5402, 0.5332, 0.3309], ["O", 0.0237, 0.6616, 0.4673], ["O", 0.3698, 0.5545, 0.5263], ["Al", 0.5964, 0.5381, 0.1846], ["Nd", 0.1656, 0.4301, 0.8856], ["O", 0.7033, 0.164, 0.5158], ["O", 0.1449, 0.3472, 0.202], ["Nd", 0.4292, 0.9195, 0.9723], ["O", 0.9902, 0.8926, 0.6415], ["O", 0.1211, 0.626, 0.8483], ["Nd", 0.6989, 0.7142, 0.6477], ["O", 0.2058, 0.9243, 0.1954], ["O", 0.8709, 0.1499, 0.6981], ["Nd", 0.5934, 0.0618, 0.6381], ["O", 0.5553, 0.5852, 0.0476], ["Al", 0.3281, 0.8497, 0.2411], ["Nd", 0.5382, 0.4704, 0.8796], ["O", 0.1076, 0.6194, 0.2171], ["O", 0.067, 0.8503, 0.9793], ["O", 0.7404, 0.5371, 0.4679], ["O", 0.4166, 0.13, 0.6196], ["Nd", 0.9184, 0.6107, 0.8695], ["Al", 0.2877, 0.4024, 0.1748], ["O", 0.0154, 0.0717, 0.8678], ["O", 0.5588, 0.1708, 0.2596], ["O", 0.093, 0.4226, 0.5011], ["O", 0.3691, 0.7874, 0.1105], ["Al", 0.3649, 0.2078, 0.0169], ["Nd", 0.2072, 0.6993, 0.0346], ["O", 0.3768, 0.0888, 0.1144], ["O", 0.3224, 0.4614, 0.3103], ["O", 0.6027, 0.9108, 0.0733], ["Nd", 0.0035, 0.2548, 0.3239], ["Al", 0.7907, 0.3635, 0.8278], ["O", 0.2964, 0.7753, 0.3687], ["Al", 0.0452, 0.0197, 0.5492], ["Nd", 0.9189, 0.6664, 0.2813], ["O", 0.0068, 0.4686, 0.0154], ["O", 0.0438, 0.0895, 0.2158], ["O", 0.4161, 0.3248, 0.1126], ["Al", 0.5542, 0.8792, 0.4043], ["O", 0.3277, 0.7758, 0.8701], ["O", 0.3489, 0.4696, 0.8228], ["O", 0.4945, 0.9192, 0.5382], ["O", 0.1074, 0.9493, 0.4275], ["O", 0.7329, 0.9148, 0.621], ["O", 0.6521, 0.3024, 0.8024], ["O", 0.7083, 0.6405, 0.2333], ["Al", 0.4271, 0.0881, 0.2655], ["Nd", 0.9192, 0.4925, 0.5516], ["Al", 0.7893, 0.9269, 0.4721], ["Nd", 0.3592, 0.6408, 0.712], ["O", 0.8836, 0.6999, 0.0643], ["O", 0.4849, 0.3326, 0.46], ["O", 0.9746, 0.8546, 0.2225], ["O", 0.8928, 0.6692, 0.6644], ["O", 0.6001, 0.742, 0.4502], ["O", 0.8151, 0.223, 0.2386], ["O", 0.2298, 0.2378, 0.9647], ["O", 0.2685, 0.2841, 0.5793], ["O", 0.645, 0.2084, 0.0399], ["Al", 0.6553, 0.6249, 0.3822], ["Al", 0.5594, 0.2742, 0.1464], ["Al", 0.4286, 0.4676, 0.4191], ["Nd", 0.7255, 0.0426, 0.1718], ["O", 0.7697, 0.7686, 0.8413], ["O", 0.8383, 0.9386, 0.0317], ["O", 0.8954, 0.0379, 0.476], ["O", 0.2406, 0.7731, 0.6213], ["O", 0.239, 0.5001, 0.0669], ["O", 0.4549, 0.1932, 0.8948], ["Al", 0.9452, 0.8423, 0.0698], ["Al", 0.1237, 0.2992, 0.5819], ["O", 0.555, 0.6216, 0.7553], ["O", 0.7555, 0.4765, 0.9301], ["Al", 0.3803, 0.2245, 0.5019], ["Nd", 0.1334, 0.0598, 0.0326], ["Nd", 0.8341, 0.9653, 0.8143], ["Nd", 0.8345, 0.3653, 0.0887], ["O", 0.6461, 0.3957, 0.1827], ["O", 0.2689, 0.0065, 0.8883], ["O", 0.4496, 0.937, 0.2984], ["O", 0.8664, 0.3098, 0.4755]]}, "run_times": ["r²SCAN and HSE06 on the channel's crystal in our DFT code (4 atoms): 11 s on 16 vCPUs (Intel Xeon).", "melt, quench and vibrations of the glass with PET-MAD, 6 runs (105 atoms): 1,451 to 5,442 s each on 4 vCPUs (AMD EPYC, Intel Xeon).", "r²SCAN relaxation of the glass in our DFT code, 6 runs (105 atoms): 212 to 627 s each on 16 vCPUs (AMD EPYC, Intel Xeon).", "levels of the glass in our DFT code, once with HSE06 and twice with dielectric-dependent PBE0, 6 runs (105 atoms): 181 to 451 s each on 16 vCPUs (AMD EPYC).", "melt and quench of the insulator on the channel with PET-MAD, 10 runs (287 atoms): 630 to 2,578 s each on 16 vCPUs (AMD EPYC, Intel Xeon).", "r²SCAN relaxation of the stack in our DFT code, 10 runs (377 atoms): 400 to 928 s each on 16 vCPUs (AMD EPYC, Intel Xeon)."]}